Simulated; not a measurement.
{"formula": "ZnIn2Se4", "space_group": "P-42m", "property": "piezoelectric response", "method": {"name": "r²SCAN+rVV10, from the Berry phases and stresses of strained cells, the Born charges and the vibrations at Γ, at 0 K, with the response to a field in r²SCAN", "program": "dft", "known_error": "In our tests of r²SCAN on three crystals like wurtzite, d₃₃ was 2 to 20% from the measured one, and a soft crystal's coefficients, or those whose electrons' and atoms' parts largely cancel, can be much further off."}, "notes": ["The coefficients are the independent ones of one domain, in Voigt's notation, with x along a and y in the plane of a and b. e is for a held strain, and d for a free crystal. Both change sign in the inverted crystal.", "The remaining notes are on the crystal's structure and ground state.", "The gap in r²SCAN+rVV10 is typically 20 to 30% too narrow, by our tests."], "structure": {"cell": {"a": 5.76, "c": 5.657}, "sites": [["Zn", "1a", 0, 0, 0], ["In", "2f", 0.5, 0, 0.5], ["Se", "4n", 0.2632, 0.2632, 0.2155]], "relaxed_in": "r²SCAN+rVV10", "starting_structure": "a calculated one from the Alexandria database"}, "values": {"largest_longitudinal_e_C_per_m2": 0.28, "largest_longitudinal_d_pC_per_N": 4.4, "largest_shear_d_pC_per_N": 7.9, "size_of_hydrostatic_d_pC_per_N": 0.0, "largest_longitudinal_g_mV_m_per_N": 46.7, "largest_thickness_coupling_k2_percent": 1.0, "largest_shear_thickness_coupling_k2_percent": 2.0, "largest_clamped_film_e31f_C_per_m2": 0.25, "largest_harvesting_figure_GPa": 0.64, "e_C_per_m2": {"e14": 0.25, "e36": 0.23}, "d_pC_per_N": {"d14": 7.9, "d36": 7.2}, "elastic_constants_GPa": {"C11": 59.7, "C12": 34.4, "C13": 34.6, "C33": 58.2, "C44": 31.3, "C66": 31.4}}, "ground_state": {"method": "r²SCAN+rVV10", "program": "dft", "energy_above_hull_meV_per_atom": 0, "magnetic_order": "none"}, "notes_on_the_results": {"notes": ["The longitudinal e is largest in size along (x, y, z) = (0.58, 0.58, 0.58), at +0.28 C/m². Of that, −0.62 comes from the electrons with the atoms held, and +0.90 from the atoms' shifts.", "A plate's most nearly longitudinal thickness vibration has a coupling k² of up to 1.0%, with the plate's normal along (x, y, z) = (0.57, 0.57, 0.58). Along it, the static permittivity with the cell held is 10.5, and the stiffness against stretching is 85 GPa. A shear thickness vibration's k² is up to 2.0%, with the normal along the lattice's [110]. Its motion is along (x, y, z) = (0.00, 0.00, 1.00), with an e of 0.25 C/m² in size and a stiffness at zero field of 31.3 GPa. The static permittivity along that normal is 10.7.", "In a film that its substrate holds in the plane, the transverse coefficient e₃₁,f, which is the charge on its faces for a stretch in the plane, is up to 0.25 C/m² in size, with the film's normal along a. With that normal, e₃₁,f is −0.25 C/m² for a stretch along (x, y, z) = (0.00, 0.71, −0.71), against +0.25 for one across that. Of the −0.25, +0.57 comes from the electrons with the atoms held, and −0.82 from the atoms' shifts. The harvesting figure e₃₁,f²/ε is up to 0.64 GPa, with the normal along a, where the film's relative permittivity is 10.7.", "In size, the largest longitudinal d is 4.4 pC/N, along (x, y, z) = (0.58, 0.58, 0.58). The largest voltage coefficient g of a plate with electrodes on its faces, which is d over the free crystal's permittivity, both along its normal, is 46.7 mV m/N, along (x, y, z) = (0.57, 0.57, 0.58). The largest shear coefficient of any cut is 7.9 pC/N in size, with the field along a, and the shear in the plane normal to the field. The crystal isn't polar, so an equal pressure on all sides gives no polarisation."]}, "run_times": {"this_property": ["r²SCAN+rVV10 finite-difference Γ-point phonons with their ground state (7 atoms, 128 k-points): 38 s on 16 vCPUs (AMD EPYC).", "r²SCAN DFPT permittivity and Born charges with their ground state (7 atoms, 128 k-points, 432-point k-mesh for the density and further k-points of its own for the field's response): 43 s on 16 vCPUs (AMD EPYC).", "r²SCAN+rVV10 single point with Berry-phase polarisation, 5 runs (7 atoms, 6×6×6 k-mesh): 13 to 66 s each on 4 vCPUs, summing to 2.3 min.", "Together these used 31 vCPU-minutes."]}}